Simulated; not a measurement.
{"formula": "SrZn2GaSn", "space_group": "I4mm", "property": "orbital make-up of the electronic states", "method": {"name": "r²SCAN, with Löwdin's projections of the states", "program": "our DFT code", "known_error": "In our tests on 61 crystals, our DFT code and VASP agreed within 0.05 eV on a centre and 1 point on a share nine times in ten, but another choice of orbitals often changes a share by 10 to 60% of itself, and typically moves a centre by 0.1 eV, or by 0.3 for an early metal's d and 0.7 for a metal's p."}, "notes": ["Our DFT code projects the states on free atoms' orbitals, made orthogonal by Löwdin's method, and our own script averages over energy, so counts and shares are approximate.", "A shell's centre is the mean energy of the middle 80% of its filled states, over all its element's atoms, and its marks are the means around their 10% and 90% points. Its count includes its share of the bonds, so a formally empty shell has one too.", "In our tests against measurement (in arXiv:1505.05245 and arXiv:2007.11150), r²SCAN put the d states of Zn and Cd 1.6 to 3.2 eV too high.", "Energies are from the Fermi level, and states are counted down to −17 eV. A shell may have gaps between its marks, so its centre is a mean and needn't be a level. Weight in a distant band can pull a mark far out, and the centre too.", "Densities of states are of both spins, and are converged to about 5%, except beside narrow peaks and in dips. Those at the Fermi level are averaged over about 0.1 eV, so beside a steep edge they take in its tail.", "The rest of the states lies in shells that aren't named, such as most elements' outer s, or in no orbital, as between the atoms. Most metals' empty p shells aren't projected on, so their neighbours' counts and shares take in part of that weight.", "The empty d shell of Sr is projected on for the shares, and not for the counts.", "The d shell of Sr is wide enough to take in part of the neighbours' states, so its weight at the Fermi level can be too high.", "These states are calculated without spin–orbit coupling, which would split Sn 5p."], "values": {"filled_shells": {"Zn 3d": {"electrons_per_atom": 10.0, "centre_eV": -7.59, "lower_mark_eV": -7.9, "upper_mark_eV": -7.3}, "Ga 4s": {"electrons_per_atom": 1.5, "centre_eV": -6.59, "lower_mark_eV": -9.1, "upper_mark_eV": -2.4}, "Ga 4p": {"electrons_per_atom": 3.2, "centre_eV": -2.63, "lower_mark_eV": -6.6, "upper_mark_eV": -0.6}, "Sn 5s": {"electrons_per_atom": 1.6, "centre_eV": -7.65, "lower_mark_eV": -9.5, "upper_mark_eV": -3.0}, "Sn 5p": {"electrons_per_atom": 3.8, "centre_eV": -2.58, "lower_mark_eV": -6.1, "upper_mark_eV": -0.7}}, "states_at_the_fermi_level_per_eV_per_atom": 0.23, "mean_states_per_eV_per_atom_in_ranges_from_the_fermi_level": {"−1.5 to 0 eV": 0.37, "−0.3 to 0 eV": 0.25, "0 to 0.3 eV": 0.22, "0 to 1.5 eV": 0.27}, "shares_at_the_fermi_level_percent": {"Ga 4p": 28, "Sn 5p": 26, "Sr 4d": 23, "Ga 4s": 2, "Zn 3d": 2, "Sn 5s": 2, "the rest": 17}, "states_at_the_fermi_level_per_eV_per_atom_of_its_element": {"Sr 4d": 0.27, "Zn 3d": 0.009, "Ga 4s": 0.024, "Ga 4p": 0.33, "Sn 5s": 0.018, "Sn 5p": 0.31}}, "structure": {"cell": {"a": 4.424, "c": 11.321}, "sites": [["Sr", "2a", 0, 0, 0], ["Zn", "4b", 0, 0.5, 0.2323], ["Ga", "2a", 0, 0, 0.6155], ["Sn", "2a", 0, 0, 0.3756]], "relaxed_in": "r²SCAN", "starting_structure": "a calculated one from the Open Quantum Materials Database"}, "ground_state": {"method": "r²SCAN", "program": "our DFT code", "energy_above_hull_meV_per_atom": 11, "magnetic_order": "none"}, "notes_on_the_results": {"notes": ["Within 1.5 eV of the Fermi level the density of states, per eV and atom and averaged over about 0.1 eV, is highest (0.58) at the lower end of that range. Within 1.5 eV of the Fermi level it is lowest (0.17) at +0.45 eV."]}, "run_times": {"this_property": ["Our DFT code, r²SCAN single point with density of states, 2 runs (5 atoms, 9×9×9 k-mesh, 16×16×16 k-mesh for the density of states): 48 to 54 s each on 4 vCPUs (AMD EPYC).", "Of these, the runs added for the analysis of the shells (methods run: r²SCAN) used 3.2 vCPU-minutes.", "Of these, the runs added for the analysis of the Fermi level (methods run: r²SCAN) used 3.6 vCPU-minutes.", "A calculation may also rest on runs that weren't added for it."]}}